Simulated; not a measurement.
{"series": "Hyperfine couplings: added H atoms in amorphous In–Ga–Zn oxide (In:Ga:Zn = 1:3:6)", "what_changes": "the site", "about": "These values are gathered from the members' own records, and the series may have further members that aren't given here. A pair of members is compared in the methods that have both. The methods disagree on it if two put it in opposite orders, each by more than any stated margin, and it's otherwise too close to tell if one is within that margin. Signs are counted likewise. A percentage is null where the mean size is within the margin. Agreement between methods doesn't show that they're right.", "quantities": [{"quantity": "the standard deviation of the whole ESR pattern at charge 0 (with a neutral H atom or a hole on O), in mT", "methods_and_checks": ["Plane-wave PAW DFT in VASP 6.6.1, with the potentials In_d, Ga_d_GW, Zn, O and H, at 450 eV, in a periodic amorphous cell of about 72 metal atoms, made self-consistent at the one k-point (¼, ¼, ¼). Each run begins with a rough one in PBEsol, which in a charged cell gives a BRMIX warning, as it starts from neutral atoms. Every run is a single point at a structure that r²SCAN relaxed in our DFT code, in a cell that a learned potential had quenched. A defect's structure is a minimum from a search about one site. It needn't be the lowest there, nor its charge the stable one. The cell has one defect for about 100 O, and a uniform background cancels any charge. Its O are matched to the perfect film's by the least movement, which also names any vacant site, and a distance from the defect is from the nearest of that site and its H. r²SCAN and LAK are meta-GGAs, and HSE06 is a screened hybrid. A hyperfine coupling, as ESR or ENDOR sees it, is between the cell's one unpaired electron and a nucleus, with the atoms at rest, scalar relativity and no spin–orbit coupling. It has an isotropic (Fermi contact) part and a dipolar one, and its principal values include both. The core's polarisation is included for O, and left out for the metals. The nuclear g-factors are 5.586 for ¹H, −0.758 for ¹⁷O, 1.231 for ¹¹⁵In, 1.344 for ⁶⁹Ga and 0.350 for ⁶⁷Zn, from PySCF's table. An atom's spin is that within its own sphere, so the atoms' spins add up to less than one, and H's small sphere holds only about 37% of a neutral H atom's. The spread is the share of the atoms over which the spin lies, by the participation ratio of their spins' sizes. The pattern's standard deviation is that in field of all the ESR lines together, resolved splittings included, from the couplings of all the cell's In, Ga and H, taken as those isotopes, over all directions, at a g of 2 and in a much greater field. It isn't one line's width, and where one nucleus gives most of it, ESR may see separate lines. In, Ga and Zn count as bonded to O within 2.65, 2.35 and 2.5 Å, and to H within 2.45, 2.2 and 2.25, and H to O within 1.3. Such a form is almost never the stable one, and many sites have none. Of about 2,100, 99% lay over the mean of the two neighbouring charges in HSE06, and a neutral H atom by 1.7 to 3.2 eV. In eight small radicals in r²SCAN, each element's largest principal values were on average within 3% of those of PySCF with all electrons. In another, whose spin lies in a p orbital of O, r²SCAN's isotropic part there was 50% too large, and HSE06's 4%. At a Zn with spin in its d shell, the core's term that is left out can exceed the isotropic coupling. In six defects' cells in r²SCAN, four k-points moved the largest isotropic coupling by at most 3%, though in three the gap closed, so a larger cell, which wasn't tried, might not hold the electron so. LAK's and HSE06's values are at r²SCAN's structure, and would differ at their own. No second code has repeated a film. Against the largest principal values at ten nuclei, of interstitial Zn in ZnSe, H in CaF₂, muonium in MgO and the radicals ZnH, GaO and InO, HSE06's median miss was 5%, with eight within 30%, which passes our bars of 15% and three quarters. r²SCAN's was 5%, and LAK's 6%. But the only Ga and In among them, in GaO and InO, were 46 and 68% too small in HSE06, 30 and 44% in r²SCAN, and 10 and 12% in LAK. We found no measured coupling of a vacancy, or in a film."], "members": [{"member": "cell 1, site 138", "note": "Its form relaxes to another structure in HSE06, and ionises."}, {"member": "cell 1, site 88", "note": "Its form relaxes to another structure in HSE06."}, {"member": "cell 2, site 124"}, {"member": "cell 2, site 146", "note": "Its form relaxes to another structure in HSE06, and ionises."}, {"member": "cell 5, site 107", "note": "Its form relaxes to another structure in HSE06, and ionises."}, {"member": "cell 6, site 124", "note": "Its form relaxes to another structure in HSE06, and ionises."}, {"member": "cell 7, site 102", "note": "Its form relaxes to another structure in HSE06, and ionises.", "r²SCAN": 8.0}, {"member": "cell 7, site 73", "note": "Its form relaxes to another structure in HSE06."}, {"member": "cell 8, site 103", "note": "Its form relaxes to another structure in HSE06."}, {"member": "cell 8, site 110", "note": "Its form relaxes to another structure in HSE06, and ionises.", "r²SCAN": 11.6, "HSE06": 13.7}, {"member": "cell 8, site 78", "note": "Its form relaxes to another structure in HSE06, and ionises.", "r²SCAN": 6.3, "LAK": 6.5, "HSE06": 7.3}]}, {"quantity": "¹H's isotropic coupling at an H that isn't a hydroxyl's at charge 0 (with a neutral H atom or a hole on O), in MHz", "methods_and_checks": ["Plane-wave PAW DFT in VASP 6.6.1, with the potentials In_d, Ga_d_GW, Zn, O and H, at 450 eV, in a periodic amorphous cell of about 72 metal atoms, made self-consistent at the one k-point (¼, ¼, ¼). Each run begins with a rough one in PBEsol, which in a charged cell gives a BRMIX warning, as it starts from neutral atoms. Every run is a single point at a structure that r²SCAN relaxed in our DFT code, in a cell that a learned potential had quenched. A defect's structure is a minimum from a search about one site. It needn't be the lowest there, nor its charge the stable one. The cell has one defect for about 100 O, and a uniform background cancels any charge. Its O are matched to the perfect film's by the least movement, which also names any vacant site, and a distance from the defect is from the nearest of that site and its H. r²SCAN and LAK are meta-GGAs, and HSE06 is a screened hybrid. A hyperfine coupling, as ESR or ENDOR sees it, is between the cell's one unpaired electron and a nucleus, with the atoms at rest, scalar relativity and no spin–orbit coupling. It has an isotropic (Fermi contact) part and a dipolar one, and its principal values include both. The core's polarisation is included for O, and left out for the metals. The nuclear g-factors are 5.586 for ¹H, −0.758 for ¹⁷O, 1.231 for ¹¹⁵In, 1.344 for ⁶⁹Ga and 0.350 for ⁶⁷Zn, from PySCF's table. An atom's spin is that within its own sphere, so the atoms' spins add up to less than one, and H's small sphere holds only about 37% of a neutral H atom's. The spread is the share of the atoms over which the spin lies, by the participation ratio of their spins' sizes. The pattern's standard deviation is that in field of all the ESR lines together, resolved splittings included, from the couplings of all the cell's In, Ga and H, taken as those isotopes, over all directions, at a g of 2 and in a much greater field. It isn't one line's width, and where one nucleus gives most of it, ESR may see separate lines. In, Ga and Zn count as bonded to O within 2.65, 2.35 and 2.5 Å, and to H within 2.45, 2.2 and 2.25, and H to O within 1.3. Such a form is almost never the stable one, and many sites have none. Of about 2,100, 99% lay over the mean of the two neighbouring charges in HSE06, and a neutral H atom by 1.7 to 3.2 eV. In eight small radicals in r²SCAN, each element's largest principal values were on average within 3% of those of PySCF with all electrons. In another, whose spin lies in a p orbital of O, r²SCAN's isotropic part there was 50% too large, and HSE06's 4%. At a Zn with spin in its d shell, the core's term that is left out can exceed the isotropic coupling. In six defects' cells in r²SCAN, four k-points moved the largest isotropic coupling by at most 3%, though in three the gap closed, so a larger cell, which wasn't tried, might not hold the electron so. LAK's and HSE06's values are at r²SCAN's structure, and would differ at their own. No second code has repeated a film. Against the largest principal values at ten nuclei, of interstitial Zn in ZnSe, H in CaF₂, muonium in MgO and the radicals ZnH, GaO and InO, HSE06's median miss was 5%, with eight within 30%, which passes our bars of 15% and three quarters. r²SCAN's was 5%, and LAK's 6%. But the only Ga and In among them, in GaO and InO, were 46 and 68% too small in HSE06, 30 and 44% in r²SCAN, and 10 and 12% in LAK. We found no measured coupling of a vacancy, or in a film."], "members": [{"note": "Its form relaxes to another structure in HSE06, and ionises."}, {"note": "Its form relaxes to another structure in HSE06."}, {"note": "Its form relaxes to another structure in HSE06, and ionises."}, {"note": "Its form relaxes to another structure in HSE06, and ionises."}, {"note": "Its form relaxes to another structure in HSE06, and ionises.", "r²SCAN": 813.0, "LAK": 805.0, "HSE06": 894.0}, {"note": "Its form relaxes to another structure in HSE06, and ionises.", "r²SCAN": 431.0, "LAK": 415.0, "HSE06": 522.0}, {"note": "Its form relaxes to another structure in HSE06.", "r²SCAN": 809.0, "LAK": 793.0, "HSE06": 898.0}, {"note": "Its form relaxes to another structure in HSE06.", "r²SCAN": 832.0, "LAK": 818.0, "HSE06": 946.0}, {"note": "Its form relaxes to another structure in HSE06, and ionises.", "r²SCAN": 568.0, "LAK": 550.0, "HSE06": 715.0}, {"note": "Its form relaxes to another structure in HSE06, and ionises.", "r²SCAN": 302.0, "LAK": 293.0, "HSE06": 379.0}]}, {"quantity": "⁶⁷Zn's isotropic coupling at the metal with the most spin at charge 0 (with a neutral H atom or a hole on O), in MHz", "methods_and_checks": ["Plane-wave PAW DFT in VASP 6.6.1, with the potentials In_d, Ga_d_GW, Zn, O and H, at 450 eV, in a periodic amorphous cell of about 72 metal atoms, made self-consistent at the one k-point (¼, ¼, ¼). Each run begins with a rough one in PBEsol, which in a charged cell gives a BRMIX warning, as it starts from neutral atoms. Every run is a single point at a structure that r²SCAN relaxed in our DFT code, in a cell that a learned potential had quenched. A defect's structure is a minimum from a search about one site. It needn't be the lowest there, nor its charge the stable one. The cell has one defect for about 100 O, and a uniform background cancels any charge. Its O are matched to the perfect film's by the least movement, which also names any vacant site, and a distance from the defect is from the nearest of that site and its H. r²SCAN and LAK are meta-GGAs, and HSE06 is a screened hybrid. A hyperfine coupling, as ESR or ENDOR sees it, is between the cell's one unpaired electron and a nucleus, with the atoms at rest, scalar relativity and no spin–orbit coupling. It has an isotropic (Fermi contact) part and a dipolar one, and its principal values include both. The core's polarisation is included for O, and left out for the metals. The nuclear g-factors are 5.586 for ¹H, −0.758 for ¹⁷O, 1.231 for ¹¹⁵In, 1.344 for ⁶⁹Ga and 0.350 for ⁶⁷Zn, from PySCF's table. An atom's spin is that within its own sphere, so the atoms' spins add up to less than one, and H's small sphere holds only about 37% of a neutral H atom's. The spread is the share of the atoms over which the spin lies, by the participation ratio of their spins' sizes. The pattern's standard deviation is that in field of all the ESR lines together, resolved splittings included, from the couplings of all the cell's In, Ga and H, taken as those isotopes, over all directions, at a g of 2 and in a much greater field. It isn't one line's width, and where one nucleus gives most of it, ESR may see separate lines. In, Ga and Zn count as bonded to O within 2.65, 2.35 and 2.5 Å, and to H within 2.45, 2.2 and 2.25, and H to O within 1.3. Such a form is almost never the stable one, and many sites have none. Of about 2,100, 99% lay over the mean of the two neighbouring charges in HSE06, and a neutral H atom by 1.7 to 3.2 eV. In eight small radicals in r²SCAN, each element's largest principal values were on average within 3% of those of PySCF with all electrons. In another, whose spin lies in a p orbital of O, r²SCAN's isotropic part there was 50% too large, and HSE06's 4%. At a Zn with spin in its d shell, the core's term that is left out can exceed the isotropic coupling. In six defects' cells in r²SCAN, four k-points moved the largest isotropic coupling by at most 3%, though in three the gap closed, so a larger cell, which wasn't tried, might not hold the electron so. LAK's and HSE06's values are at r²SCAN's structure, and would differ at their own. No second code has repeated a film. Against the largest principal values at ten nuclei, of interstitial Zn in ZnSe, H in CaF₂, muonium in MgO and the radicals ZnH, GaO and InO, HSE06's median miss was 5%, with eight within 30%, which passes our bars of 15% and three quarters. r²SCAN's was 5%, and LAK's 6%. But the only Ga and In among them, in GaO and InO, were 46 and 68% too small in HSE06, 30 and 44% in r²SCAN, and 10 and 12% in LAK. We found no measured coupling of a vacancy, or in a film."], "members": [{"note": "Its form relaxes to another structure in HSE06, and ionises.", "HSE06": -8.0}, {"member": "cell 1, site 88, Zn 65 (3 O and 1 H)", "note": "Its form relaxes to another structure in HSE06.", "r²SCAN": -60.0, "LAK": -59.0, "HSE06": -75.0}, {"note": "Its form relaxes to another structure in HSE06, and ionises.", "r²SCAN": -55.0, "LAK": -55.0, "HSE06": -60.0}, {"note": "Its form relaxes to another structure in HSE06, and ionises.", "LAK": -54.0, "HSE06": -45.0}, {"note": "Its form relaxes to another structure in HSE06, and ionises.", "r²SCAN": -19.0, "LAK": -19.0}, {"note": "Its form relaxes to another structure in HSE06, and ionises.", "r²SCAN": -36.0, "LAK": -36.0, "HSE06": -50.0}, {"member": "cell 7, site 73, Zn 56 (4 O and 1 H)", "note": "Its form relaxes to another structure in HSE06.", "r²SCAN": -56.0, "LAK": -57.0}, {"note": "Its form relaxes to another structure in HSE06.", "r²SCAN": -47.0, "LAK": -47.0, "HSE06": -52.0}, {"member": "cell 8, site 110, Zn 54 (4 O and 1 H)", "note": "Its form relaxes to another structure in HSE06, and ionises.", "r²SCAN": -43.0, "LAK": -43.0, "HSE06": -49.0}, {"member": "cell 8, site 78, Zn 31 (4 O and 1 H)", "note": "Its form relaxes to another structure in HSE06, and ionises.", "r²SCAN": -55.0, "LAK": -52.0, "HSE06": -66.0}]}]}